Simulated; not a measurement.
{"formula": "La3Rh7Pt2", "space_group": "R-3m", "property": "electric field gradients and quadrupole couplings", "method": {"name": "r²SCAN", "program": "dft", "known_error": "These runs use's own PAW data, which differ from the ground state's."}, "notes": ["The gradients are for atoms at rest. Vzz is the tensor's principal value of largest size. A coupling is the size of eQVzz/h, for the isotope's tabulated quadrupole moment Q (Stone, IAEA, INDC(NDS)-0833, 2021). A site's number counts its element's sites in the structure's order.", "Spin–orbit coupling is left out, which can move the gradients at and beside Pt. In our tests it moved some heavy elements' by next to nothing, and Bi's in Bi₂Se₃ by over half.", "We haven't compared a gradient at Pt with measurement, so the known error doesn't cover it."], "caution": "Some of these results are doubtful; see the notes after them.", "values": {"sites": {"La1": {"Vzz_1e21_V_per_m2": 18.7, "asymmetry": 0.0, "isotope": "139La", "quadrupole_coupling_size_MHz": 93.4, "highest_NQR_line_MHz": 20.0}, "La2": {"Vzz_1e21_V_per_m2": 0.62, "asymmetry": 0.0, "isotope": "139La", "quadrupole_coupling_size_MHz": 3.09, "highest_NQR_line_MHz": 0.661}, "Rh1": {"Vzz_1e21_V_per_m2": -7.26, "asymmetry": 0.0}, "Rh2": {"Vzz_1e21_V_per_m2": -5.41, "asymmetry": 0.5}, "Pt": {"Vzz_1e21_V_per_m2": -13.2, "asymmetry": 0.0, "Vzz_axis": "along c"}}}, "structure": {"cell": {"a": 5.353, "c": 26.6}, "sites": [["La", "3a", 0, 0, 0], ["La", "6c", 0, 0, 0.1385], ["Rh", "3b", 0, 0, 0.5], ["Rh", "18h", 0.1665, 0.8335, 0.2511], ["Pt", "6c", 0, 0, 0.3328]], "relaxed_in": "r²SCAN", "starting_structure": "a calculated one from the Open Quantum Materials Database"}, "ground_state": {"method": "r²SCAN", "program": "dft", "energy_above_hull_meV_per_atom": 23, "magnetic_order": "none"}, "notes_on_the_results": {"notes": ["By Löwdin's projections in the DFT code, Pt's d orbitals hold 8.92 electrons, and dxy + dx²−y² − (dxz + dyz)/2 − dz² is +0.23, with z along the axis of Vzz. These counts move charge from anions to cations, so they compare only between sites with like neighbours, and to about 0.03 electron. A positive imbalance makes Vzz more positive, but uneven p orbitals, which aren't counted, often outweigh it.", "The gradient at Pt is what is left of large parts that cancel.", "At La1, La2, Rh1 and Rh2, a coarser mesh of k-points may change the gradient by up to a quarter, or by 0.04 × 10²¹ V/m² where it is small."]}, "run_times": {"this_property": ["r²SCAN single point with electric field gradients (12 atoms, 864 k-points): 2.0 min on 4 vCPUs (Intel Xeon).", "r²SCAN single point with electric field gradients on a coarser k-mesh as a check (12 atoms, 500 k-points): 27 s on 4 vCPUs (Intel Xeon).", "r²SCAN single point (12 atoms, 500 k-points): 47 s on 4 vCPUs (AMD EPYC).", "Together these used 13 vCPU-minutes."]}}